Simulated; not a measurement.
{"formula": "FeBO3", "space_group": "P2_1/c", "property": "magnetic ordering temperature, exchange couplings and magnons", "method": {"name": "r²SCAN+U (U = 2.5 eV on Fe) fit to collinear orders' energies, with a classical Monte Carlo", "program": "The DFT code and UppASD 6.0.2", "known_error": "On oxides and fluorides with a U it was mostly too low, and came within a quarter of the measured ordering temperature for 7 of 9 in our first test but only 1 of 11 in a second, where it gave 0.1 to 2 times the measured one, and it was far too high for a ferromagnetic iodide."}, "notes": ["The couplings are from the energies of collinear orders, with the relaxed crystal held. 27 runs were made, in cells of up to 40 atoms. The k-meshes have 24 to 48 points.", "The magnons are from linear spin-wave theory without anisotropy.", "The Curie–Weiss temperature is much rougher than an ordering temperature, and can have the wrong sign where couplings compete.", "A coupling's neighbours are the number of such pairs that an atom of its first site has, on average.", "With the same couplings, quantum spins S would have mean-field and Curie–Weiss temperatures (S + 1)/S times as large as these classical ones.", "With a U the couplings and magnons may still be too strong. Classical spins order too low, which can hide that in the temperature.", "The remaining notes are on the crystal's structure and ground state.", "In our tests on oxides, the gap in r²SCAN with a U missed measured ones by 0.5 eV on average, and was about as often too wide as too narrow.", "r²SCAN+U can choose the wrong magnetic order, or give one to a crystal that really has none."], "caution": "Some of these results are doubtful; see the notes after them.", "values": {"neel_temperature_K": 267, "mean_field_temperature_K": 511, "curie_weiss_temperature_K": -560, "model_keeps_the_order": true, "magnon_bandwidth_meV": 53, "fastest_magnon_speed_km_per_s": 19, "slowest_magnon_speed_km_per_s": 4.3, "mean_spins_with_what_they_induce_μB": {"Fe": 5.0}, "chief_couplings": [{"pair": "Fe–Fe", "distance_Å": 3.34, "neighbours": 2, "spins": "opposed", "J_meV": -29.5}, {"pair": "Fe–Fe", "distance_Å": 3.63, "neighbours": 2, "spins": "opposed", "J_meV": -37.0}, {"pair": "Fe–Fe", "distance_Å": 4.3, "neighbours": 1, "spins": "opposed", "J_meV": -0.46}, {"pair": "Fe–Fe", "distance_Å": 4.67, "neighbours": 2, "spins": "parallel", "J_meV": -0.14}, {"pair": "Fe–Fe", "distance_Å": 5.02, "neighbours": 2, "spins": "parallel", "J_meV": -0.8}, {"pair": "Fe–Fe", "distance_Å": 5.23, "neighbours": 2, "spins": "parallel", "J_meV": -0.09}, {"pair": "Fe–Fe", "distance_Å": 5.42, "neighbours": 1, "spins": "opposed", "J_meV": -4.4}, {"pair": "Fe–Fe", "distance_Å": 5.46, "neighbours": 2, "spins": "parallel", "J_meV": -1.3}, {"pair": "Fe–Fe", "distance_Å": 5.5, "neighbours": 1, "spins": "opposed", "J_meV": -0.08}, {"pair": "Fe–Fe", "distance_Å": 6.42, "neighbours": 1, "spins": "opposed", "J_meV": -0.06}, {"pair": "Fe–Fe", "distance_Å": 6.45, "neighbours": 2, "spins": "parallel", "J_meV": -0.31}, {"pair": "Fe–Fe", "distance_Å": 6.64, "neighbours": 2, "spins": "parallel", "J_meV": -0.1}, {"pair": "Fe–Fe", "distance_Å": 6.85, "neighbours": 2, "spins": "parallel", "J_meV": -0.43}, {"pair": "Fe–Fe", "distance_Å": 6.89, "neighbours": 1, "spins": "opposed", "J_meV": -0.33}, {"pair": "Fe–Fe", "distance_Å": 7.12, "neighbours": 1, "spins": "opposed", "J_meV": -0.07}]}, "measured": ["Measured on FeBO3 (R-3c): Néel temperature 347.85 K (powder, canted antiferromagnet, weak ferromagnetic ordering temperature, vibrating coil magnetometer).", "Measured on FeBO3 (R-3c): Néel temperature 348.35 K (single crystal).", "Measured on FeBO3 (R-3c): Néel temperature 75.9 °C (single crystal)."], "structure": {"cell": {"a": 4.668, "b": 5.019, "c": 10.22, "beta": 113.84}, "sites": [["Fe", "4e", 0.1977, 0.1414, 0.217], ["B", "4e", 0.1096, 0.5928, 0.096], ["O", "4e", 0.018, 0.207, 0.8415], ["O", "4e", 0.101, 0.656, 0.9538], ["O", "4e", 0.4023, 0.0197, 0.6964]], "relaxed_in": "r²SCAN+U (U = 2.5 eV on Fe)", "starting_structure": "a calculated one from the Alexandria database"}, "ground_state": {"method": "r²SCAN+U", "program": "dft", "energy_above_hull_meV_per_atom": 132, "magnetic_order": "antiferromagnetic"}, "notes_on_the_results": {"notes": ["They are fitted to E = −Σ J e·e over pairs of unit vectors, so a positive J favours parallel spins. There are 16 couplings, out to 7.1 Å, which take in those of longer bonds. Of the couplings, 1 is too small to tell from none, and taken as none. The fit has no separate term for 2 bonds within that reach, the shortest at 6.38 Å, so their couplings are either missing or taken in by others. The fit misses the energies by 0.02 meV per spin, where those energies span 140 meV per spin.", "All of one atom's couplings add up to: Fe +132 meV. In such a sum each counts as positive where it favours this order. In the model, parallel spins lie 138 meV per spin above this order, with the structure held.", "In the model this order is stable against every small turn, so no spiral, canting or other order lies lower.", "In one direction its order has next to no stiffness, since its layers or chains are hardly coupled or since couplings cancel, and a lone layer or chain of such spins never quite orders. So the Monte Carlo's figure is only an estimate: the temperature at which the order spreads across the finite sample that was simulated, or across one of its layers. Whether and where the real crystal orders would depend on its anisotropy and on quantum fluctuations, which are left out.", "The remaining notes are on the crystal's structure and ground state.", "The crystal lies 132 meV per atom above another structure of this formula, a measured one (COD 1511131) in space group R-3c."]}, "run_times": {"this_property": ["r²SCAN+U single point, 3 runs (20 atoms, 48 k-points, spin-polarised): 32 to 46 s each on 4 vCPUs (Intel Xeon), summing to 2.0 min.", "r²SCAN+U single point, 24 runs (spin-polarised): from 11 s (20 atoms, 48 k-points) to 28 s (40 atoms, 24 k-points) on 16 vCPUs (Intel Xeon), summing to 7.9 min.", "UppASD, classical Heisenberg Monte Carlo temperature scan with the model's ground state and spin waves (4 spins and 48 couplings per cell, supercells of some thousands of spins): 51 s on 16 vCPUs (AMD EPYC).", "Together these used 2.5 vCPU-hours."]}}